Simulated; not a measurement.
{"formula": "Ag3CuF6", "space_group": "P-1", "property": "orbital make-up of the electronic states", "method": {"name": "r²SCAN+U (U = 3 eV on Cu), with Löwdin's projections of the states", "program": "our DFT code", "known_error": "In our tests on eleven compounds of Cr to Ni, VASP's U, which acts on other orbitals than our DFT code's, gave the d states 1 to 9 points more of the valence edge, in one made the lowest empty state another band's, and moved the d states' centre up by up to 0.4 eV and the anion's p down by up to 0.6 in the five where those were compared, while another choice of orbitals often changes a share by 10 to 60% of itself."}, "notes": ["Our DFT code projects the states on free atoms' orbitals, made orthogonal by Löwdin's method, and our own script averages over energy, so counts and shares are approximate.", "A shell's centre is the mean energy of the middle 80% of its filled states, over all its element's atoms, and its marks are the means around their 10% and 90% points. Its count includes its share of the bonds, so a formally empty shell has one too.", "What a shell has below the lowest energy that is counted, as in the 2s bands of N, O and F, is left out, so its count can be short.", "Energies are from the valence-band top, and states are counted down to −12 eV. A shell may have gaps between its marks, so its centre is a mean and needn't be a level. Weight in a distant band can pull a mark far out, and the centre too.", "The U lowers the filled states of the shell that it acts on and raises the empty ones, so these figures depend on its size.", "The shares of the highest filled and the lowest empty state are means over any states that are degenerate with them. Those within 0.3 eV can differ, since a flatter band nearby can outweigh that state.", "The rest of the states lies in shells that aren't named, such as most elements' outer s, or in no orbital, as between the atoms. Most metals' empty p shells aren't projected on, so their neighbours' counts and shares take in part of that weight.", "The remaining notes are on the crystal's structure and ground state.", "r²SCAN+U can choose the wrong magnetic order, or give one to a crystal that really has none.", "Where Cu is beyond divalent, the gap and the moments can be false: r²SCAN with a U gave both to LaCuO₃, whose films are paramagnetic metals (Wang et al., arXiv:2504.07369, 2025).", "With a U, an order of the d orbitals can distort a crystal far more than it really does."], "caution": "The crystal's structure or ground state is in some doubt; see the notes after the results.", "structure": {"cell": {"a": 5.864, "b": 6.752, "c": 6.937, "alpha": 91.83, "beta": 90.34, "gamma": 104.37}, "sites": [["Ag", "2i", 0.0306, 0.7698, 0.4301], ["Ag", "2i", 0.2525, 0.4897, 0.0526], ["Ag", "2i", 0.4661, 0.9561, 0.7545], ["Cu", "1a", 0, 0, 0], ["Cu", "1h", 0.5, 0.5, 0.5], ["F", "2i", 0.0452, 0.9396, 0.7388], ["F", "2i", 0.1745, 0.7767, 0.0977], ["F", "2i", 0.205, 0.4789, 0.3563], ["F", "2i", 0.3038, 0.5355, 0.7579], ["F", "2i", 0.3206, 0.193, 0.0077], ["F", "2i", 0.4219, 0.2116, 0.5236]], "relaxed_in": "r²SCAN+U (U = 3 eV on Cu)", "starting_structure": "a calculated one from the Alexandria database"}, "values": {"filled_shells": {"Ag 4d": {"electrons_per_atom": 9.7, "centre_eV": -1.41, "lower_mark_eV": -4.3, "upper_mark_eV": -0.3}, "Cu 3d": {"electrons_per_atom": 9.1, "centre_eV": -3.59, "lower_mark_eV": -5.9, "upper_mark_eV": -1.5}, "F 2p": {"electrons_per_atom": 5.7, "centre_eV": -3.77, "lower_mark_eV": -5.6, "upper_mark_eV": -1.4}}, "shares_within_0.3_eV_of_the_valence_band_top_percent": {"Ag 4d": 76, "F 2p": 21, "Cu 3d": 2, "the rest": 1}, "shares_within_0.3_eV_of_the_conduction_band_bottom_percent": {"Ag 4d": 55, "F 2p": 38, "Cu 3d": 5, "the rest": 2}, "shares_of_the_highest_filled_state_percent": {"Ag 4d": 67, "F 2p": 29, "Cu 3d": 3, "the rest": 1}, "shares_of_the_lowest_empty_state_percent": {"Ag 4d": 62, "F 2p": 36, "the rest": 2}}, "ground_state": {"method": "r²SCAN+U", "program": "our DFT code", "energy_above_hull_meV_per_atom": 23, "magnetic_order": "antiferromagnetic"}, "notes_on_the_results": {"notes": ["The remaining notes are on the crystal's structure and ground state.", "The crystal's relaxation began in space group R-3 with 20 atoms in the primitive cell, and didn't keep that symmetry.", "Another structure of this formula, one from OQMD in space group P2_1/c, lies 11 meV per atom below the crystal.", "The electrons with a U may settle in several states, and this is the lowest that a search found in this cell.", "The crystal has moments on Ag, which has no U, and in our tests on such compounds the gap in r²SCAN+U was typically a third of HSE06's."]}, "run_times": {"this_property": ["Our DFT code, r²SCAN+U single point with density of states (40 atoms, 80 k-points, 441-point k-mesh for the density of states, spin-polarised): 6.1 min on 16 vCPUs (AMD EPYC)."]}}